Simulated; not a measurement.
{"formula": "MgSb4Te7", "space_group": "P-3m1", "property": "dielectric response", "method": {"name": "r²SCAN perturbation theory for the field, and r²SCAN+rVV10 finite displacements for the vibrations, at 0 K", "program": "dft", "known_error": "In our tests against measurements, in r²SCAN, electronic permittivities of main-group and closed-shell compounds were typically 4% too high (65 crystals), and static ones over 40 were from 6 to 130% too high, the largest worst (8, mostly measured at room temperature)."}, "notes": ["In our tests on crystals that have gaps under 1.5 eV and no Pb or Bi, the electronic permittivity was up to 40% off.", "The indices and the reflectance, at normal incidence, hold well below the gap and above the vibrations, and the polarisability is by Clausius and Mossotti's relation. A single permittivity is a mean over directions, and the single index and the reflectance follow from the mean electronic permittivity. The principal indices are listed lowest first, and the birefringence is their spread.", "Tensors have x along a and y in the plane of a and b, and a Born tensor is that of the atom at its site's listed position, with a row for each direction of the field. An element's sites are numbered in the structure's order.", "The listed frequencies are harmonic, at Γ and transverse, with each degenerate set given once. Stability away from Γ wasn't calculated.", "The remaining notes are on the crystal's structure and ground state.", "Without spin–orbit coupling, a narrow gap in r²SCAN+rVV10 of a compound of Sb, Te, Hg or Tl can be too wide as well as too narrow.", "With spin–orbit coupling a gap in r²SCAN+rVV10 is usually too narrow, so it needn't be nearer the real one than the gap without."], "caution": "Some of these results are doubtful; see the notes after them.", "structure": {"cell": {"a": 4.283, "c": 24.042}, "sites": [["Mg", "1a", 0, 0, 0], ["Sb", "2d", "1/3", "2/3", 0.1529], ["Sb", "2d", "1/3", "2/3", 0.4178], ["Te", "1b", 0, 0, 0.5], ["Te", "2c", 0, 0, 0.2222], ["Te", "2d", "1/3", "2/3", 0.6527], ["Te", "2d", "1/3", "2/3", 0.9318]], "relaxed_in": "r²SCAN+rVV10", "starting_structure": "a calculated one, made by putting other elements into a structure from the Materials Project or the Crystallography Open Database and relaxing it with the learned potential PET-OMat"}, "values": {"static_permittivity": 104, "electronic_permittivity": 27.2, "ionic_permittivity": 77.1, "refractive_index": 5.21, "principal_refractive_indices": [4.338, 5.599, 5.599], "birefringence": 1.261, "reflectance_below_the_gap": 0.46, "electronic_polarisability_Å3_per_formula_unit": 81.8, "static_permittivity_tensor": [[143, 0, 0], [0, 143, 0], [0, 0, 27.0]], "electronic_permittivity_tensor": [[31.4, 0, 0], [0, 31.4, 0], [0, 0, 18.8]], "born_charges_e": [{"site": "Mg", "mean": 4.33, "tensor": [[4.0, 0, 0], [0, 4.0, 0], [0, 0, 5.01]]}, {"site": "Sb1", "mean": 5.63, "tensor": [[7.15, 0, 0], [0, 7.15, 0], [0, 0, 2.59]]}, {"site": "Sb2", "mean": 6.72, "tensor": [[8.81, 0, 0], [0, 8.81, 0], [0, 0, 2.53]]}, {"site": "Te1", "mean": -5.37, "tensor": [[-6.35, 0, 0], [0, -6.35, 0], [0, 0, -3.43]]}, {"site": "Te2", "mean": -3.03, "tensor": [[-4.15, 0, 0], [0, -4.15, 0], [0, 0, -0.78]]}, {"site": "Te3", "mean": -3.88, "tensor": [[-5.44, 0, 0], [0, -5.44, 0], [0, 0, -0.77]]}, {"site": "Te4", "mean": -4.92, "tensor": [[-5.2, 0, 0], [0, -5.2, 0], [0, 0, -4.35]]}], "infrared_active_frequencies_cm-1": [16, 24, 60, 76, 92, 102, 104, 116, 158, 170, 180, 227], "permittivity_that_each_adds": [3.82, 0.01, 42.8, 23.0, 0.76, 2.55, 0.92, 0.23, 0.99, 0.05, 1.27, 0.69], "other_optical_frequencies_cm-1": [32, 47, 48, 67, 68, 111, 114, 118, 173, 175], "highest_polar_longitudinal_frequency_cm-1": 241}, "ground_state": {"method": "r²SCAN+rVV10", "program": "dft", "energy_above_hull_meV_per_atom": 10, "magnetic_order": "none"}, "notes_on_the_results": {"notes": ["The least direct gap is only 0.43 eV in r²SCAN+rVV10, whose gaps are usually too narrow, so the electronic permittivity and the figures that grow with it may be too large. In our tests r²SCAN's ε∞ was 7% above measurement in GaAs, but 29% in Cu₂O, whose band edge has d states.", "Of the 77.1 that the ions add to the mean permittivity, 42.8 comes from the vibration at 60 cm⁻¹ (kinetic energy 52% Te and 46% Sb) and 23.0 from that at 76 cm⁻¹ (53% Te and 46% Sb). The lowest vibration that adds 0.1 or more is at 16 cm⁻¹ (53% Te and 46% Sb), and adds 3.82. The polar vibrations' mean frequency, weighted by what each adds and taken over inverse squares, is 49 cm⁻¹.", "The lowest optical vibration's kinetic energy is 53% Te and 46% Sb, and the highest one's 89% Mg.", "The lowest frequency is too near zero to tell whether the crystal would distort, since for such a vibration a real one under 20 cm⁻¹ can't be told from an imaginary one.", "Spin–orbit coupling closes the gap in r²SCAN+rVV10, so these values, which leave it out, may be far off.", "The structure's symmetry forbids piezoelectricity."]}, "run_times": {"this_property": ["r²SCAN+rVV10 finite-difference Γ-point phonons with their ground state, 2 runs (12 atoms): 8 s (144 k-points) and 17 s (450 k-points) on one H100 GPU.", "r²SCAN DFPT permittivity and Born charges with their ground state (12 atoms, 144 k-points, further k-points of its own for the field's response): 5.0 min on 4 vCPUs (Intel Xeon 6975P-C).", "Together these used 20 vCPU-minutes and 25 s of an H100."]}}